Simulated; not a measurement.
{"formula": "Fe3Pt3Cu2", "space_group": "Immm", "property": "electric field gradients and quadrupole couplings", "method": {"name": "r²SCAN", "program": "dft", "known_error": "These runs use the DFT code's usual PAW data, as the ground state did."}, "notes": ["The gradients are for atoms at rest. Vzz is the tensor's principal value of largest size. A coupling is the size of eQVzz/h, for the isotope's tabulated quadrupole moment Q (Stone, IAEA, INDC(NDS)-0833, 2021). A site's number counts its element's sites in the structure's order.", "Spin–orbit coupling is left out, which can move the gradients at and beside Pt. In our tests it moved some heavy elements' by next to nothing, and Bi's in Bi₂Se₃ by over half.", "The gradients are those of the magnetic state, whose order, uneven filling of the orbitals or slight distortion can give a site a gradient or an asymmetry that the structure's symmetry forbids. Where it makes a site's atoms differ, the largest is given. An NQR line leaves out the hyperfine field of that order, which would split it.", "The remaining notes are on the crystal's structure and ground state.", "r²SCAN puts the magnetic metals Cr, Fe and Co too low in energy beside many of their compounds, so one that has been made can seem unstable, most of all where that element is among its competing phases.", "r²SCAN can give a metal moments that are too large, or that the real one lacks, and can choose the wrong order."], "caution": "Some of these results are doubtful; see the notes after them.", "values": {"sites": {"Fe1": {"Vzz_1e21_V_per_m2": 6.58, "asymmetry": 0.0}, "Fe2": {"Vzz_1e21_V_per_m2": 4.42, "asymmetry": 0.09}, "Pt1": {"Vzz_1e21_V_per_m2": -6.49, "asymmetry": 0.99}, "Pt2": {"Vzz_1e21_V_per_m2": -5.13, "asymmetry": 0.68, "Vzz_axis": "along b"}, "Cu": {"Vzz_1e21_V_per_m2": 0.79, "asymmetry": 0.95, "isotope": "63Cu", "quadrupole_coupling_size_MHz": 4.22, "highest_NQR_line_MHz": 2.41}}}, "structure": {"cell": {"a": 3.708, "b": 3.793, "c": 15.189}, "sites": [["Fe", "2a", 0, 0, 0], ["Fe", "4j", 0.5, 0, 0.3713], ["Pt", "2c", 0.5, 0.5, 0], ["Pt", "4j", 0.5, 0, 0.1288], ["Cu", "4i", 0, 0, 0.2506]], "relaxed_in": "r²SCAN", "starting_structure": "a calculated one from the Alexandria database"}, "ground_state": {"method": "r²SCAN", "program": "dft", "energy_above_hull_meV_per_atom": 51, "magnetic_order": "ferromagnetic"}, "notes_on_the_results": {"notes": ["By Löwdin's projections in the DFT code, Pt1's d orbitals hold 9.07 electrons, and dxy + dx²−y² − (dxz + dyz)/2 − dz² is +0.02, with z along the axis of Vzz; Pt2's d orbitals hold 9.13 electrons, and dxy + dx²−y² − (dxz + dyz)/2 − dz² is +0.01, with z along the axis of Vzz. These counts move charge from anions to cations, so they compare only between sites with like neighbours, and to about 0.03 electron. A positive imbalance makes Vzz more positive, but uneven p orbitals, which aren't counted, often outweigh it.", "The gradient at Pt1 and Pt2 is what is left of large parts that cancel.", "At Fe1, Fe2 and Cu, a coarser mesh of k-points may change the gradient by up to a quarter, or by 0.04 × 10²¹ V/m² where it is small.", "We haven't compared a gradient at Pt1 and Pt2 with measurement, so the known error doesn't cover it.", "Where the asymmetry is near 1, Vzz's sign and axis say little."]}, "run_times": {"this_property": ["r²SCAN single point with electric field gradients (8 atoms, 3,888 k-points, spin-polarised): 3.0 min on 16 vCPUs (Intel Xeon).", "r²SCAN single point with electric field gradients on a coarser k-mesh as a check (8 atoms, 1,728 k-points, spin-polarised): 40 s on 16 vCPUs (Intel Xeon).", "r²SCAN single point (8 atoms, 1,176 k-points, spin-polarised): 57 s on 16 vCPUs (AMD EPYC).", "Together these used 75 vCPU-minutes."]}}